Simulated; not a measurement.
{"material": "amorphous SiO₂/largely crystalline HfO₂ with an oxide layer of W, at 3.6×10¹⁴ cations/cm²", "family": "thinner and thicker dipole layers between amorphous silica and largely crystalline hafnia", "design": {"dopant": "W", "codopant": null, "share": 50, "cations": 4}, "added_cations_1e14_per_cm2": {"W": 3.63}, "method": "Learned potentials made this structure. NEP89 quenched the two films, and PET-MAD relaxed them, and then, with every mass set to 25 u, melted the middle of the stack at 5000 K, held it at 3200 K for 4.5 ps, cooled it to 1400 K in 9 ps and then to 100 K, and relaxed it. r²SCAN at 500 eV (PAW, Γ point, dipole correction) then relaxed it for up to 12 steps, towards 0.12 eV/Å. Atoms tagged 0 stayed where the potentials put them, and those tagged 2 moved as one body. The undoped stacks' and crystalline oxides' values were calculated beforehand in the DFT code, with the same PAW files. A threshold shift is the vacuum step of a blank, which is the same stack with a layer of HfO₂, less this stack's. The blank's layer has as many cations as this one. What HSE06 adds to the blank is taken from a blank with eight. No cell was tested for whether bonds still join the silica to the hafnia.", "check_against_measurements": "At this dose the method failed its check. With La, Al and Y, mean shifts from the blank were 0.165 V off, where predicting no shift gives 0.166, though the three came out in the measured order. From the stack with no layer, which wasn't the check's zero, they were 0.05 V off. The measured values were interpolated or scaled from other doses, and the other elements and quantities are unchecked at this one. No measured shift was compared for W.", "limits": "There is no silicon channel, gate metal or fixed charge, and the layer was put at the interface by hand. The potentials have no explicit long-range electrostatics. PET-MAD's energies favour large dipoles more than r²SCAN's do, so it probably exaggerates differences between layers. The slab's free faces can set its gap. The melt's height is fixed by an assumed volume for each oxide, which the added thickness mostly repeats.", "note": "This is one small glass. Its step scatters from glass to glass by 0.6 to 1.2 V, depending on the layer, so only the mean of many is a prediction. A state's shares are as the DFT code divides it among the atoms, and another division would give other shares.", "zero_of_the_shifts": "The blank only adds HfO₂ to HfO₂, which should shift nothing, yet its vacuum step lies 0.21 ± 0.05 V from that of the stack with no layer, for an unknown cause. So the zero of these shifts is unsure by about that much, and those from the blank were mostly more negative than the measured ones. This layer's mean shift is negative from the blank and positive from the stack with no layer, so the calculation doesn't show which way it moves a threshold.", "threshold_shift_of_all_cells_V": {"mean": -0.189, "standard_error": 0.075, "cells": 126, "mean_from_the_stack_with_no_layer": 0.023}, "r2SCAN": {"vacuum_step_hafnia_less_silica_eV": -1.151, "slab_gap_eV": 2.775, "highest_filled_state_shares": {"O": 0.95, "Si": 0.0, "Hf": 0.05, "W": 0.0}, "lowest_empty_state_shares": {"O": 0.37, "Si": 0.01, "Hf": 0.04, "W": 0.57}, "threshold_shift_V": -0.724, "largest_force_left_eV_per_angstrom": 0.073, "dopants": {"W": {"effective_coordination_number": 4.36, "oxygen_bond_angstrom": 1.818, "share_of_its_oxygens_on_Si": 0.21, "share_of_its_oxygens_on_Hf": 0.68}}, "Si_O_Si_bridges": 44, "oxygens_on_one_Si": 8, "O_O_bonds": 0}, "structure_from_the_learned_potentials": {"cell_angstrom": [10.5, 10.5, 29.0], "elements": "O Si Si Si O O O Si O O O Si Si O Si O Si Si Si O Si O O Si O O O Si Si O O O O O Si O O Si O O Si O O O O Si O O Si O O O O Si O Si O O O Si Si O O Si O O O O O O O O Hf O O Hf O O O O Hf O O Hf Hf O Hf O O O Hf O Hf O O O O O Hf O Hf O O O Hf O O Hf O O Hf Hf O O Hf O O O O Hf Hf O O O O Hf O Hf O O Hf O O O Hf O O O Hf O Hf O O Hf O O O O O W O W O O O O W W O O", "tags": "1110001111100100011011100101100111000101100000110010101100000111001000012121221112122112221111122121211122121111212222112211112222121122222211211111111111111111", "positions_angstrom": [[1.243, 1.529, 17.319], [2.432, 4.157, 13.239], [6.41, 7.273, 9.311], [1.159, 3.825, 6.103], [6.919, 7.622, 6.118], [6.469, 1.469, 6.34], [1.092, 3.737, 12.43], [10.238, 4.098, 11.606], [9.89, 0.646, 12.933], [7.75, 0.848, 11.293], [3.89, 9.938, 11.476], [8.874, 3.632, 6.428], [10.361, 4.846, 8.603], [5.541, 8.729, 15.917], [3.841, 4.795, 5.906], [1.033, 4.197, 7.689], [7.846, 0.888, 7.017], [7.01, 1.354, 9.931], [4.681, 9.817, 10.062], [4.77, 3.497, 5.507], [6.069, 4.339, 10.471], [10.05, 1.026, 10.268], [8.768, 7.538, 16.028], [8.081, 8.376, 7.002], [1.217, 0.791, 8.339], [10.47, 4.125, 10.021], [1.856, 8.238, 7.52], [2.972, 7.098, 13.356], [0.524, 10.466, 9.54], [8.982, 2.022, 6.721], [10.392, 9.069, 8.972], [5.977, 4.348, 12.073], [5.525, 8.4, 10.1], [4.815, 5.207, 14.336], [2.26, 1.358, 7.237], [3.602, 4.779, 7.506], [3.718, 9.927, 8.73], [9.247, 1.333, 11.642], [2.317, 4.683, 5.314], [6.957, 3.002, 10.07], [2.383, 9.578, 11.963], [7.567, 8.204, 8.562], [1.594, 2.268, 6.088], [10.159, 4.002, 5.476], [4.715, 6.122, 5.585], [6.066, 3.047, 6.39], [3.755, 3.216, 13.064], [5.555, 0.673, 9.953], [0.318, 7.854, 7.996], [0.245, 6.421, 8.769], [1.503, 10.004, 10.707], [8.157, 9.908, 6.461], [1.843, 10.271, 13.33], [4.162, 3.597, 8.448], [9.2, 2.926, 11.95], [5.192, 3.969, 13.42], [7.372, 3.883, 5.866], [3.384, 2.216, 8.049], [7.768, 0.681, 8.603], [3.17, 9.232, 7.354], [5.41, 7.195, 6.595], [4.5, 4.108, 9.95], [6.711, 5.857, 10.14], [0.507, 0.353, 14.055], [5.585, 6.609, 8.11], [2.811, 0.039, 6.46], [7.077, 5.18, 15.828], [9.612, 7.793, 6.875], [8.996, 4.578, 7.751], [4.389, 8.449, 6.663], [5.712, 3.369, 7.962], [4.457, 7.632, 13.649], [4.237, 0.006, 23.257], [10.268, 10.137, 15.289], [5.709, 0.007, 21.872], [4.188, 9.988, 19.898], [2.944, 8.763, 23.63], [8.229, 7.005, 21.678], [4.395, 6.161, 16.583], [8.622, 5.366, 18.368], [1.182, 10.488, 18.828], [8.232, 3.506, 21.679], [7.351, 6.904, 13.647], [4.237, 3.506, 23.26], [6.821, 5.259, 22.164], [6.975, 5.199, 20.154], [1.212, 3.499, 19.191], [5.704, 7.007, 21.87], [0.138, 1.756, 23.68], [0.137, 8.757, 23.683], [5.718, 6.89, 14.993], [9.858, 3.163, 18.984], [7.986, 3.622, 19.44], [0.859, 8.9, 17.553], [4.396, 5.226, 19.341], [2.984, 0.007, 21.672], [5.385, 8.755, 23.685], [1.607, 1.713, 20.008], [9.489, 3.506, 23.26], [0.503, 5.997, 17.174], [1.57, 5.261, 22.158], [6.243, 3.118, 14.314], [2.662, 6.966, 18.014], [8.919, 3.393, 15.942], [1.574, 1.758, 22.157], [0.453, 7.01, 21.867], [9.956, 5.612, 14.556], [6.824, 1.756, 22.165], [3.167, 10.44, 18.38], [9.452, 7.822, 18.844], [7.81, 10.496, 19.437], [9.085, 5.647, 16.469], [5.709, 3.507, 21.873], [9.659, 0.114, 18.684], [1.573, 8.759, 22.156], [0.458, 0.008, 21.867], [0.135, 5.258, 23.683], [5.382, 5.258, 23.686], [2.165, 7.032, 14.781], [5.807, 10.403, 16.814], [9.487, 7.007, 23.26], [8.235, 0.0, 21.68], [5.707, 0.2, 18.825], [7.265, 1.809, 20.042], [6.324, 6.977, 18.132], [9.507, 9.184, 16.854], [2.982, 3.509, 21.676], [9.492, 0.004, 23.259], [8.195, 5.259, 23.634], [8.198, 1.759, 23.635], [0.882, 7.21, 18.982], [2.942, 5.263, 23.629], [7.057, 8.766, 20.099], [9.888, 8.13, 13.115], [6.822, 8.757, 22.163], [2.977, 7.016, 21.674], [0.456, 3.509, 21.868], [2.945, 1.76, 23.629], [4.234, 7.008, 23.258], [5.385, 1.756, 23.686], [7.797, 6.93, 19.506], [3.733, 1.626, 16.06], [8.195, 8.756, 23.636], [2.32, 5.822, 16.282], [2.767, 5.622, 12.698], [6.784, 1.399, 15.975], [1.171, 1.754, 14.678], [6.786, 3.316, 17.755], [2.164, 4.126, 14.91], [2.184, 2.395, 16.08], [1.561, 8.856, 20.038], [9.111, 6.635, 13.352], [4.401, 8.109, 19.593], [7.626, 9.841, 17.437], [9.519, 5.552, 11.904], [2.245, 3.859, 17.382], [7.162, 3.236, 15.977], [4.544, 6.656, 18.441], [1.226, 5.358, 19.932], [2.264, 8.002, 12.226]]}, "structure_after_r2SCAN": {"cell_angstrom": [10.5, 10.5, 29.0], "elements": "O Si Si Si O O O Si O O O Si Si O Si O Si Si Si O Si O O Si O O O Si Si O O O O O Si O O Si O O Si O O O O Si O O Si O O O O Si O Si O O O Si Si O O Si O O O O O O O O Hf O O Hf O O O O Hf O O Hf Hf O Hf O O O Hf O Hf O O O O O Hf O Hf O O O Hf O O Hf O O Hf Hf O O Hf O O O O Hf Hf O O O O Hf O Hf O O Hf O O O Hf O O O Hf O Hf O O Hf O O O O O W O W O O O O W W O O", "tags": "1110001111100100011011100101100111000101100000110010101100000111001000012121221112122112221111122121211122121111212222112211112222121122222211211111111111111111", "positions_angstrom": [[1.377, 1.413, 17.381], [2.552, 4.089, 13.23], [6.408, 7.273, 9.31], [1.159, 3.825, 6.103], [6.919, 7.622, 6.118], [6.469, 1.469, 6.34], [1.233, 3.674, 12.37], [10.352, 4.019, 11.589], [9.852, 0.545, 12.987], [7.778, 0.848, 11.287], [3.929, 9.971, 11.474], [8.874, 3.632, 6.428], [10.361, 4.846, 8.603], [5.76, 8.563, 15.956], [3.841, 4.795, 5.906], [1.033, 4.197, 7.689], [7.846, 0.888, 7.017], [7.029, 1.359, 9.931], [4.696, 9.83, 10.052], [4.77, 3.497, 5.507], [6.082, 4.336, 10.476], [10.122, 0.972, 10.333], [8.958, 7.429, 16.114], [8.081, 8.376, 7.002], [1.217, 0.791, 8.339], [10.498, 4.073, 9.994], [1.856, 8.238, 7.52], [3.148, 7.03, 13.364], [0.57, 10.433, 9.549], [8.982, 2.022, 6.721], [10.392, 9.069, 8.972], [6.03, 4.324, 12.08], [5.526, 8.408, 10.088], [4.926, 5.073, 14.4], [2.26, 1.358, 7.237], [3.602, 4.779, 7.506], [3.718, 9.927, 8.73], [9.282, 1.276, 11.68], [2.317, 4.683, 5.314], [6.98, 3.004, 10.065], [2.442, 9.535, 11.954], [7.567, 8.204, 8.562], [1.594, 2.268, 6.088], [10.159, 4.002, 5.476], [4.715, 6.122, 5.585], [6.066, 3.047, 6.39], [3.867, 3.132, 13.066], [5.573, 0.682, 9.944], [0.318, 7.854, 7.996], [0.245, 6.421, 8.769], [1.557, 9.877, 10.673], [8.157, 9.908, 6.461], [1.859, 10.253, 13.287], [4.162, 3.597, 8.448], [9.311, 2.87, 11.988], [5.309, 3.865, 13.441], [7.372, 3.883, 5.866], [3.384, 2.216, 8.049], [7.768, 0.681, 8.603], [3.17, 9.232, 7.354], [5.41, 7.195, 6.595], [4.512, 4.099, 9.955], [6.707, 5.861, 10.144], [0.53, 0.275, 14.058], [5.585, 6.609, 8.11], [2.811, 0.039, 6.46], [7.262, 5.075, 15.842], [9.612, 7.793, 6.875], [8.996, 4.578, 7.751], [4.389, 8.449, 6.663], [5.712, 3.369, 7.962], [4.664, 7.501, 13.622], [4.476, -0.115, 23.315], [10.406, 9.987, 15.307], [5.948, -0.114, 21.93], [4.46, 9.909, 19.947], [3.184, 8.643, 23.688], [8.468, 6.884, 21.736], [4.596, 6.051, 16.615], [8.822, 5.252, 18.393], [1.392, 10.372, 18.938], [8.472, 3.385, 21.737], [7.528, 6.791, 13.662], [4.476, 3.386, 23.318], [7.06, 5.138, 22.222], [7.209, 5.086, 20.208], [1.398, 3.379, 19.228], [5.943, 6.887, 21.928], [0.377, 1.635, 23.738], [0.377, 8.637, 23.741], [5.89, 6.756, 14.994], [10.045, 3.059, 19.034], [8.166, 3.505, 19.458], [1.111, 8.81, 17.619], [4.614, 5.135, 19.382], [3.223, -0.113, 21.73], [5.624, 8.634, 23.743], [1.788, 1.617, 20.077], [9.728, 3.385, 23.318], [0.698, 5.93, 17.174], [1.81, 5.14, 22.216], [6.422, 3.037, 14.29], [2.87, 6.842, 18.034], [9.098, 3.272, 15.93], [1.813, 1.638, 22.215], [0.692, 6.889, 21.925], [10.12, 5.534, 14.564], [7.063, 1.636, 22.223], [3.375, 10.424, 18.512], [9.69, 7.692, 18.903], [8.035, 10.382, 19.494], [9.281, 5.547, 16.497], [5.948, 3.387, 21.931], [9.877, -0.018, 18.749], [1.812, 8.638, 22.214], [0.697, -0.113, 21.925], [0.375, 5.137, 23.741], [5.622, 5.137, 23.744], [2.382, 6.966, 14.809], [6.111, 10.236, 16.822], [9.726, 6.886, 23.318], [8.474, -0.12, 21.738], [5.96, 0.067, 18.813], [7.474, 1.689, 20.094], [6.544, 6.872, 18.197], [9.758, 9.053, 16.924], [3.221, 3.388, 21.734], [9.731, -0.116, 23.317], [8.434, 5.138, 23.692], [8.437, 1.638, 23.693], [1.12, 7.085, 19.028], [3.181, 5.142, 23.687], [7.28, 8.651, 20.151], [10.062, 8.056, 13.133], [7.062, 8.636, 22.221], [3.216, 6.896, 21.732], [0.696, 3.388, 21.926], [3.184, 1.639, 23.687], [4.473, 6.888, 23.316], [5.625, 1.636, 23.744], [8.025, 6.814, 19.558], [3.742, 1.577, 15.96], [8.434, 8.636, 23.694], [2.512, 5.728, 16.29], [2.9, 5.56, 12.705], [6.958, 1.295, 15.956], [1.124, 1.692, 14.702], [6.993, 3.211, 17.757], [2.246, 4.052, 14.889], [2.198, 2.313, 16.074], [1.759, 8.719, 20.101], [9.287, 6.555, 13.358], [4.59, 8.029, 19.591], [7.89, 9.726, 17.464], [9.668, 5.485, 11.904], [2.352, 3.769, 17.377], [7.341, 3.136, 15.97], [4.759, 6.554, 18.46], [1.442, 5.233, 19.971], [2.431, 7.965, 12.264]]}, "run_times": ["melt and quench of 2 cells with the learned potential PET-MAD, 64 runs (160 atoms): 2,167 to 4,503 s each on 4 vCPUs (AMD EPYC, Intel Xeon).", "r²SCAN relaxation, 128 runs (160 atoms): 120 to 863 s each on 16 vCPUs (AMD EPYC, Intel Xeon).", "HSE06 single point, 4 runs (160 atoms): 440 to 1,287 s each on 16 vCPUs (AMD EPYC, Intel Xeon)."]}